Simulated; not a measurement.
{"formula": "Sr2VWO6", "space_group": "C2/m", "property": "effective masses", "method": {"name": "r²SCAN+U without spin–orbit coupling or phonons, as the bare bands' conductivity masses, averaged over each edge's carriers at 300 K", "program": "The DFT code and BoltzTraP2 26.3.1", "known_error": "We have no test on magnets, whose masses depend strongly on the functional and the U."}, "notes": ["A carrier's mass is the harmonic mean over directions.", "The distance to the next band is the least at one k-point, among the states within 0.1 eV of the edge.", "Spin–orbit coupling on its heavy atoms can change the masses markedly.", "The moments are held in their order, which a real crystal may have lost at 300 K. Another order, even of nearly the same energy, can halve or double a heavy mass.", "Values are capped at 50 mₑ. A heavier mass is only rough, and the interpolation's noise can make it far too light.", "These masses can depend strongly on the U, and with the same U two codes differed by a quarter in one of our tests. Real carriers in such a crystal may hop as small polarons, which are left out.", "The remaining notes are on the crystal's structure and ground state.", "The crystal's structure is within 0.1 Å of space group I4/m.", "The gap in r²SCAN+U may be too narrow, but a U on Mo or W can also open a gap in a crystal that is really a metal.", "The magnetic orders were compared without spin–orbit coupling, which is strong on W, and can change which is lowest.", "r²SCAN+U can choose the wrong magnetic order, or give one to a crystal that really has none."], "caution": "The crystal's structure or ground state is in some doubt; see the notes after the results.", "structure": {"cell": {"a": 7.858, "b": 7.977, "c": 5.561, "beta": 135.04}, "sites": [["Sr", "4g", 0, 0.2512, 0], ["V", "2c", 0, 0, 0.5], ["W", "2d", 0, 0.5, 0.5], ["O", "4h", 0, 0.2497, 0.5], ["O", "4i", 0.2294, 0, 0.4409], ["O", "4i", 0.2794, 0, 0.998]], "relaxed_in": "r²SCAN+U (U = 1 eV on V and 3 eV on W)", "starting_structure": "a calculated one from the Alexandria database"}, "values": {"electron_mass_mₑ": 1.1, "electron_masses_by_direction_mₑ": {"normal to the ab plane": 0.4, "along b": 3.1, "along a": "over 50"}, "electron_density_of_states_mass_mₑ": 3.7, "effective_density_of_conduction_states_at_300_K_per_cm3": 1.8e+20, "distance_to_the_next_conduction_band_of_its_spin_eV": 0.55, "hole_mass_mₑ": 1.6, "hole_masses_by_direction_mₑ": {"at 2° from the normal to the ab plane": 0.59, "along b": 11, "at 2° from a": 43}, "hole_density_of_states_mass_mₑ": 6.1, "effective_density_of_valence_states_at_300_K_per_cm3": 3.7e+20, "distance_to_the_next_valence_band_of_its_spin_eV": 0.12}, "ground_state": {"method": "r²SCAN+U", "program": "dft", "energy_above_hull_meV_per_atom": 0, "magnetic_order": "antiferromagnetic"}, "notes_on_the_results": {"notes": ["Electrons: 0.40 mₑ normal to the ab plane, 3.14 along b and 100 along a, with a harmonic mean of 1.07. Their density-of-states mass, with all bands and valleys, is 3.66 mₑ. At the edge's own wavevector, the next band of its spin lies 0.65 eV higher. Among the states within 0.1 eV of the edge, that vertical distance falls to about 0.55 eV.", "The magnetic cell is twice as large as the crystal's primitive cell. That folds the bands, so the next band can be the same one, brought from another wavevector.", "The remaining notes are on the crystal's structure and ground state.", "The lowest calculated mixture of competing phases rests on the fitted energy of W, with which that metal's compounds are usually off by 0.1 eV for each of its atoms, and seldom by over 0.3. Alloys and other metal-rich compounds of W are left out in r²SCAN+U, and one of them might lower the mixture."]}, "run_times": {"this_property": ["r²SCAN+U single point with band energies, 5 runs (20 atoms, 150 k-points, spin-polarised): from 33 s (bands at 110 k-points) to 81 s (bands at 320 k-points) on 16 vCPUs (AMD EPYC), summing to 4.2 min.", "BoltzTraP2, band interpolation and Boltzmann transport (20 atoms, 10 bands, 643 irreducible k-points): 10 s on 4 vCPUs (AMD EPYC).", "Together these used 68 vCPU-minutes."]}}